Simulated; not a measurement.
{"formula": "Zn2(BO3)(OH)", "space_group": "P2_1", "property": "Seebeck coefficient against doping and temperature", "of": {"carriers": "electrons"}, "method": {"name": "Boltzmann equation at a constant relaxation time, on HSE06's bands with spin–orbit coupling, as our own script fitted them to its levels and r²SCAN's", "program": "The DFT code and BoltzTraP2 26.3.1", "known_error": "In our only tests with gaps over 1 eV in r²SCAN, on three oxides and TiCoSb, whose gaps reach 2.2 eV, it fell short of all 14 measured coefficients, typically by a third."}, "notes": ["BoltzTraP2 interpolated the bands from 463 k-points that symmetry leaves distinct, and misses further points near the edges by about 1 meV.", "Each mass is that of one parabolic band with as many electrons and the same conductivity or Seebeck coefficient.", "The values without an axis are for grains of all orientations side by side. In so low a symmetry the axes are the conductivity's principal ones, which are found anew at each doping and temperature.", "While one sign of carrier conducts, the coefficient depends on how the relaxation time changes with energy, and not on its length. The second set of values has scattering in proportion to the density of states, which in doped crystals missed measurements by more, nearly always falling short, and sometimes had the wrong sign.", "The highest power factor is sought among the dopings of 10¹⁷ to 10²¹ per cm³ that give the coefficient the carriers' own sign, and leave the Fermi level within 0.5 eV of the gap.", "Doping only moves the Fermi level in the static crystal's bands, which is crude at 10²¹ per cm³. Phonon drag and polarons are left out, and whether the crystal can be so doped or so heated isn't calculated.", "The remaining notes are on the crystal's structure and ground state.", "The gap in r²SCAN is typically 20 to 30% too narrow, by our tests."], "caution": "Some of these results are doubtful; see the notes after them.", "structure": {"cell": {"a": 5.668, "b": 4.922, "c": 6.808, "beta": 98.31}, "sites": [["Zn", "2a", 0.0572, 0, 0.1454], ["Zn", "2a", 0.4273, 0.5171, 0.6277], ["H", "2a", 0.0208, 0.6783, 0.5345], ["B", "2a", 0.3268, 0.5021, 0.2078], ["O", "2a", 0.0822, 0.5174, 0.6089], ["O", "2a", 0.1553, 0.6375, 0.0816], ["O", "2a", 0.3456, 0.2243, 0.1922], ["O", "2a", 0.4719, 0.6376, 0.3549]], "relaxed_in": "r²SCAN", "starting_structure": "a calculated one from the Open Quantum Materials Database"}, "values": {"net_doping_per_cm3": [1e+18, 1e+19, 1e+20, 1e+21], "seebeck_coefficient_microvolt_per_K": {"300 K": [-398, -208, -66, null], "600 K": [-488, -293, -121, null], "900 K": [-542, -345, -162, null]}, "seebeck_coefficient_with_scattering_by_density_of_states_microvolt_per_K": {"300 K": [-350, -166, -43, null], "600 K": [-440, -247, -86, null], "900 K": [-493, -297, -121, null]}, "seebeck_coefficient_by_axis_microvolt_per_K": {"best conducting": {"300 K": [-398, -208, -66, null], "600 K": [-488, -293, -121, null], "900 K": [-542, -345, -162, null]}, "second": {"300 K": [-398, -208, -66, null], "600 K": [-488, -292, -120, null], "900 K": [-541, -344, -161, null]}, "third": {"300 K": [-398, -208, -67, null], "600 K": [-489, -294, -122, null], "900 K": [-543, -346, -163, null]}}, "conductivity_over_relaxation_time_1e18_per_ohm_m_s": {"300 K": [0.058, 0.58, 5.6, null], "600 K": [0.057, 0.57, 5.5, null], "900 K": [0.056, 0.56, 5.5, null]}, "conductivity_over_relaxation_time_by_axis_1e18_per_ohm_m_s": {"best conducting": {"300 K": [0.059, 0.59, 5.6, null], "600 K": [0.058, 0.57, 5.6, null], "900 K": [0.056, 0.56, 5.5, null]}, "second": {"300 K": [0.059, 0.59, 5.6, null], "600 K": [0.057, 0.57, 5.5, null], "900 K": [0.056, 0.56, 5.4, null]}, "third": {"300 K": [0.057, 0.57, 5.5, null], "600 K": [0.056, 0.56, 5.5, null], "900 K": [0.055, 0.55, 5.4, null]}}, "fermi_level_above_the_conduction_band_bottom_eV": {"300 K": [-0.05, 0.02, 0.16, null], "600 K": [-0.16, -0.04, 0.14, null], "900 K": [-0.29, -0.11, 0.12, null]}, "conductivity_mass_in_electron_masses": {"300 K": [0.48, 0.48, 0.5, null], "600 K": [0.49, 0.5, 0.51, null], "900 K": [0.5, 0.51, 0.52, null]}, "seebeck_mass_in_electron_masses": {"300 K": [0.48, 0.48, 0.49, null], "600 K": [0.48, 0.48, 0.49, null], "900 K": [0.49, 0.49, 0.49, null]}, "highest_power_factor_over_relaxation_time_1e10_W_per_m_K2_s": {"300 K": 2.9, "600 K": 8.1, "900 K": 15}, "doping_at_that_power_factor_per_cm3": {"300 K": 3e+19, "600 K": 9e+19, "900 K": 2e+20}, "seebeck_coefficient_at_that_power_factor_microvolt_per_K": {"300 K": -130, "600 K": -130, "900 K": -133}, "gap_of_these_bands_eV": 4.97}, "ground_state": {"method": "r²SCAN", "program": "dft", "energy_above_hull_meV_per_atom": 9, "magnetic_order": "none"}, "notes_on_the_results": {"notes": ["The bands are r²SCAN's, corrected by a fit to HSE06's own levels at 42 k-points. Near the edges the fit misses a point that is left out of it by about 3 meV, on average.", "The bands have a gap of 4.97 eV, against a gap of 3.58 eV in r²SCAN with spin–orbit coupling.", "Within 0.3 eV of their bottom, the conduction bands have minima at Γ (one valley).", "A null Seebeck coefficient at one doping is where the Fermi level would lie over 0.5 eV beyond the gap, which wasn't calculated."]}, "run_times": {"this_property": ["r²SCAN+SOC single point with band energies, 6 runs (16 atoms, 48 k-points): from 10 s (bands at 11 k-points) to 76 s (bands at 128 k-points) on 16 vCPUs, summing to 3.6 min.", "Gaussian-process model of a hybrid's correction to the bands, 3 runs: 3 to 4 s each on 4 vCPUs (AMD EPYC), summing to 11 s.", "HSE06+SOC single point with band energies, 2 runs (16 atoms, 24 k-points, light settings): 1.9 min (bands at 18 k-points) and 1.9 min (bands at 13 k-points) on 16 vCPUs.", "BoltzTraP2, band interpolation and Boltzmann transport (16 atoms, 18 bands, 463 irreducible k-points): 7 s on 4 vCPUs (AMD EPYC).", "BoltzTraP2, band interpolation and search for valleys (16 atoms, 18 bands, 463 irreducible k-points): 4 s on 4 vCPUs (AMD EPYC).", "Together these used 2.0 vCPU-hours."]}}